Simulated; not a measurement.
{"formula": "TaNbIrPd", "space_group": "Pmmm", "property": "electric field gradients and quadrupole couplings", "method": {"name": "r²SCAN", "program": "our DFT code", "known_error": "These runs use's own PAW data, which differ from the ground state's."}, "notes": ["The gradients are for atoms at rest. Vzz is the tensor's principal value of largest size. A coupling is the size of eQVzz/h, for the isotope's tabulated quadrupole moment Q (Stone, IAEA, INDC(NDS)-0833, 2021).", "Spin–orbit coupling is left out, which can move the gradients at and beside Ta and Ir. In our tests it moved some heavy elements' by next to nothing, and Bi's in Bi₂Se₃ by over half."], "caution": "Some of these results are doubtful; see the notes after them.", "structure": {"cell": {"a": 3.99, "b": 3.976, "c": 4.009}, "sites": [["Ta", "1a", 0, 0, 0], ["Nb", "1d", 0.5, 0, 0.5], ["Ir", "1f", 0.5, 0.5, 0], ["Pd", "1g", 0, 0.5, 0.5]], "relaxed_in": "r²SCAN", "starting_structure": "a calculated one from the Alexandria database"}, "values": {"sites": {"Ta": {"Vzz_1e21_V_per_m2": 5.28, "asymmetry": 0.77, "isotope": "181Ta", "quadrupole_coupling_size_MHz": 405, "highest_NQR_line_MHz": 81.3}, "Nb": {"Vzz_1e21_V_per_m2": -2.02, "asymmetry": 0.56, "isotope": "93Nb", "quadrupole_coupling_size_MHz": 15.6, "highest_NQR_line_MHz": 2.53}, "Ir": {"Vzz_1e21_V_per_m2": -7.25, "asymmetry": 0.02, "Vzz_axis": "along b", "isotope": "191Ir", "quadrupole_coupling_size_MHz": 143, "highest_NQR_line_MHz": 71.6}, "Pd": {"Vzz_1e21_V_per_m2": -1.65, "asymmetry": 0.06, "isotope": "105Pd", "quadrupole_coupling_size_MHz": 26.3, "highest_NQR_line_MHz": 7.87}}}, "ground_state": {"method": "r²SCAN", "program": "our DFT code", "energy_above_hull_meV_per_atom": 84, "magnetic_order": "none"}, "notes_on_the_results": {"notes": ["By Löwdin's projections in our DFT code, Ir's d orbitals hold 7.93 electrons, and dxy + dx²−y² − (dxz + dyz)/2 − dz² is +0.02, with z along the axis of Vzz. These counts move charge from anions to cations, so they compare only between sites with like neighbours, and to about 0.03 electron. A positive imbalance makes Vzz more positive, but uneven p orbitals, which aren't counted, often outweigh it.", "The gradient at Pd is what is left of large parts that cancel. In our repeats of gradients over 0.3 × 10²¹ V/m² that passed our other checks, our DFT code's and VASP's sizes differed by over a quarter at 3 of 36 sites of Pd.", "The gradient at Ir is less sure than the known error says.", "At Ta, Nb and Pd, a coarser mesh of k-points may change the gradient by up to a quarter, or by 0.04 × 10²¹ V/m² where it is small."]}, "run_times": {"this_property": ["Our DFT code, r²SCAN single point with electric field gradients (4 atoms, 15,200 k-points): 3.6 min on 4 vCPUs (Intel Xeon).", "Our DFT code, r²SCAN single point with electric field gradients on a coarser k-mesh as a check (4 atoms, 6,300 k-points): 96 s on 4 vCPUs (Intel Xeon).", "Our DFT code, r²SCAN single point (4 atoms, 3,168 k-points): 30 s on 4 vCPUs (AMD EPYC).", "Together these used 23 vCPU-minutes."]}}